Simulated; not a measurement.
{"formula": "FeS", "space_group": "P4/nmm", "property": "lattice thermal conductivity", "of": {"temperature_K": 600}, "method": {"name": "the phonons' Boltzmann equation with three-phonon, four-phonon and isotope scattering but none by spins, and wave-like tunnelling between branches, on forces from r²SCAN+rVV10", "program": "The DFT code, phono3py 4.13 and FourPhonon 1.3, with our own scripts for the force constants", "known_error": "In our test of r²SCAN+rVV10 near 300 K on 14 crystals of layers or chains, and none of molecules, it was typically a factor of 1.4 from the measured value, and mostly too high. None of those was a metal or a magnet, or held hydrogen."}, "notes": ["The conductivity is a mean over directions, for the perfect lattice as it is at 0 K, whether or not that survives to this temperature.", "Across weak bonds the value is the least sure: in three layered crystals, other random supercells moved it by 11 to 24%, and the ratio of the best direction to the worst by up to 37%.", "The strongest bonds set the cubic forces' share, which says little of a loosely held atom.", "The carriers' medians are weighted by the heat that each mode carries, and that of the free path needn't be the product of the other two. These medians follow whichever modes still carry the heat, so more scattering can raise them.", "The carriers' speed along a direction is only its part that way, and the figures that name no direction are of the mean.", "Branches are counted from the lowest at each wavevector.", "The phonons' mesh has 3,757 wavevectors, and a listed mode's share of the heat is that of all its equivalent wavevectors together. The modes nearest Γ also stand for the longer waves that the mesh misses, so their shares, and those of the lowest frequencies, depend on the mesh. The four-phonon rates are sampled at random, so the lifetime and share of a mode that is scattered mostly that way can be far off.", "Tunnelling between branches is in the conductivity, and is left out of the shares of the heat and of the medians.", "The grains' walls are taken to scatter every phonon. The values by axis within one grain have the bulk crystal's tunnelling.", "The heat capacity and the diffusivity too are the vibrations' alone.", "Wavevectors q are in the reciprocal axes of the conventional cell.", "The remaining notes are on the crystal's structure and ground state.", "In square sheets of Fe in tetrahedra, r²SCAN gives moments that are too large, and often a gap. Real crystals with such sheets are mostly metals, with smaller moments or, as in FeSe and LiFeAs, no magnetic order.", "r²SCAN+rVV10 can choose the wrong magnetic order, or give one to a crystal that really has none."], "caution": "Some of these results are doubtful; see the notes after them.", "structure": {"origin_choice": 2, "cell": {"a": 3.824, "c": 5.024}, "sites": [["Fe", "2a", 0.75, 0.25, 0], ["S", "2c", 0.25, 0.25, 0.2506]], "relaxed_in": "r²SCAN+rVV10", "starting_structure": "a measured one from the Crystallography Open Database"}, "values": {"conductivity_W_per_m_K": 3.9, "conductivity_by_axis_W_per_m_K": {"a": 5.5, "b": 5.5, "c": 0.9}, "isotopically_pure_conductivity_W_per_m_K": 4.0, "conductivity_in_100_nm_grains_W_per_m_K": 3.0, "conductivity_by_axis_within_one_100_nm_grain_W_per_m_K": {"a": 4.3, "b": 4.3, "c": 0.56}, "frequency_below_which_heat_is_carried_in_100_nm_grains_cm-1": {"50%": 65, "90%": 145}, "percent_of_heat_by_the_lowest_three_branches_in_100_nm_grains": 91, "lattice_thermal_diffusivity_mm2_per_s": 1.8, "isochoric_heat_capacity_MJ_per_m3_K": 2.19, "heat_carriers": {"median_free_path_nm": 17, "median_speed_km_per_s": 2.8, "median_lifetime_ps": 6.0, "percent_of_heat_capacity_that_carries_half_the_heat": 2.0}, "heat_carriers_along_the_best_direction": {"median_speed_km_per_s": 2.4, "median_lifetime_ps": 5.3, "percent_of_heat_capacity_that_carries_half_the_heat": 1.2}, "heat_carriers_along_the_worst_direction": {"median_speed_km_per_s": 1.4, "median_lifetime_ps": 20, "percent_of_heat_capacity_that_carries_half_the_heat": 0.15}, "frequency_below_which_heat_is_carried_cm-1": {"50%": 57, "90%": 131}, "percent_of_heat_by_frequency_cm-1": {"0 to 20": 8, "20 to 40": 22, "40 to 60": 23, "60 to 80": 19, "80 to 100": 10, "100 to 120": 6, "120 to 140": 4, "140 to 160": 2, "160 to 180": 1, "over 180": 5}, "percent_of_heat_by_branch": {"1": 20, "2": 28, "3": 44, "4": 2, "5": 1, "6": 0, "7 to 12": 4}, "modes_that_carry_the_most_heat": [{"branch": 3, "at": "q = (1/17, 0, 1/13)", "equivalent_wavevectors": 8, "frequency_cm-1": 28, "speed_km_per_s": 4.0, "lifetime_ps": 36, "percent_of_heat": 3.1}, {"branch": 3, "at": "q = (1/17, 0, 0)", "equivalent_wavevectors": 4, "frequency_cm-1": 23, "speed_km_per_s": 4.5, "lifetime_ps": 49, "percent_of_heat": 3.0}, {"branch": 3, "at": "q = (1/17, 1/17, 1/13)", "equivalent_wavevectors": 8, "frequency_cm-1": 42, "speed_km_per_s": 5.2, "lifetime_ps": 16, "percent_of_heat": 2.1}, {"branch": 3, "at": "q = (2/17, 1/17, 1/13)", "equivalent_wavevectors": 16, "frequency_cm-1": 61, "speed_km_per_s": 4.9, "lifetime_ps": 9.4, "percent_of_heat": 1.8}, {"branch": 2, "at": "q = (1/17, 0, 1/13)", "equivalent_wavevectors": 8, "frequency_cm-1": 22, "speed_km_per_s": 3.3, "lifetime_ps": 30, "percent_of_heat": 1.8}, {"branch": 2, "at": "q = (1/17, 0, 0)", "equivalent_wavevectors": 4, "frequency_cm-1": 19, "speed_km_per_s": 3.7, "lifetime_ps": 41, "percent_of_heat": 1.7}, {"branch": 2, "at": "q = (2/17, 1/17, 1/13)", "equivalent_wavevectors": 16, "frequency_cm-1": 30, "speed_km_per_s": 3.3, "lifetime_ps": 16, "percent_of_heat": 1.4}, {"branch": 3, "at": "q = (1/17, 1/17, 0)", "equivalent_wavevectors": 4, "frequency_cm-1": 40, "speed_km_per_s": 5.4, "lifetime_ps": 17, "percent_of_heat": 1.3}], "heat_capacity_weighted_anharmonic_linewidth_percent_of_frequency": 3.1, "that_linewidth_without_four_phonon_scattering_percent": 1.2, "cubic_forces_at_classical_thermal_displacements_percent_of_harmonic": 29, "four_phonon_percent_of_heat_carrying_phonons_scattering": 50, "tunnelling_percent_of_conductivity": 3}, "ground_state": {"method": "r²SCAN+rVV10", "program": "dft", "energy_above_hull_meV_per_atom": 0, "magnetic_order": "antiferromagnetic"}, "notes_on_the_results": {"notes": ["The force constants were fitted to the forces in 70 randomly displaced supercells, without the long-range forces of Born charges, which couldn't be calculated.", "The forces are those of the antiferromagnetic state that was calculated, at 0 K. Its spins then have less symmetry than the crystal, so the fit averages the force constants over their domains, and misses the harmonic forces by 9.9%. Heat that the spins carry is left out, and so is their scattering of phonons. That scattering would lower the lattice's part, above all where the spins are disordered. In our test at 300 K, MnF₂, MnO and MnTe, and NiO and Fe₂O₃ with a U, came out at 0.7 to 1.4 times their measured conductivities, but Cr₂O₃ at 3.4 times.", "The conductivity would be 157% higher without four-phonon scattering, and 5% lower in the relaxation-time approximation. The rise without four-phonon scattering is more than those collisions' share suggests, partly since it rests on modes with little other scattering, which are sampled coarsely.", "Our own correction for the longest sound waves, which phono3py's mesh samples poorly, gives 7% of the conductivity.", "Tunnelling isn't calculated again for the mean values without four-phonon scattering, with one isotope of each element and in grains, but is held at 0.11 W/(m K).", "By the fitted force constants, the lowest optical mode at Γ is 164 cm⁻¹, moving the atoms mostly perpendicular to c, with 60% of its kinetic energy on Fe and 40% on S; and the lowest mode of the waves that double the cell, at Z, is 40 cm⁻¹, moving the atoms mostly perpendicular to c, with 65% of its kinetic energy on Fe and 35% on S. Under 40 cm⁻¹ the fit can be off by tens of cm⁻¹, and can hide a weak instability.", "A separate calculation of its harmonic spectrum, by frozen waves, found no imaginary mode at its own wavevectors.", "The remaining notes are on the crystal's structure and ground state.", "Its volume ends 8% larger than in the measured structure from which it began, which is beyond the usual error.", "Only estimates put some other structures of this formula higher, so one may still be lower. They rest partly on stored DFT results in the DFT code's r²SCAN, shifted by a fit to the scale of the DFT code's r²SCAN+rVV10, and partly on structures that a learned potential relaxed, and DFT didn't.", "In its magnetic order, a distortion strains the crystal by up to 2.0%, which is averaged out in the structure that is given."]}, "run_times": {"this_property": ["Drawing of randomly displaced supercells: 1 s on 4 vCPUs (AMD EPYC).", "r²SCAN+rVV10 single point, 74 runs (spin-polarised): from 11 s (24 atoms, 12 k-points) to 40 s (40 atoms, 24 k-points) on 16 vCPUs (AMD EPYC), summing to 26 min.", "PBEsol+U single point (8 atoms, 72 k-points, spin-polarised): 6 s on 4 vCPUs (AMD EPYC).", "PBEsol+U relaxation (8 atoms, 72 k-points, spin-polarised, 8 steps): 10 s on 4 vCPUs (AMD EPYC).", "PBEsol+U relaxation (8 atoms, 245 k-points, spin-polarised, 2 steps): 7 s on 16 vCPUs (AMD EPYC).", "PBEsol+U single point with band energies, 2 runs (8 atoms, 245 k-points, spin-polarised): 8 s (bands at 25 k-points) and 14 s (bands at 81 k-points) on 4 vCPUs (AMD EPYC).", "PBEsol+U DFPT permittivity and Born charges with their ground state (8 atoms, 144 k-points, 288-point k-mesh for the field's response in a reduced basis, 800-point k-mesh for the sum of the electric susceptibility, spin-polarised): 2.4 min on 16 vCPUs (AMD EPYC).", "PBEsol+U DFPT permittivity and Born charges with their ground state (8 atoms, 600 k-points, 600-point k-mesh for the field's response in a reduced basis, 960-point k-mesh for the sum of the electric susceptibility, spin-polarised): 4.9 min on 32 vCPUs (AMD EPYC).", "phono3py and FourPhonon, phonon Boltzmann transport with three-phonon scattering and randomly sampled four-phonon processes, after a fit of force constants to given forces (4 atoms, 3,757 three-phonon q-points): 2.2 min on 16 vCPUs (AMD EPYC).", "Together these used 11 vCPU-hours."]}}